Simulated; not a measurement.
{"formula": "KBaHI2", "space_group": "P4/nmm", "property": "band gap", "method": {"name": "HSE06, without phonons or spin–orbit coupling, but for the values that name the coupling", "program": "dft"}, "notes": ["HSE06's band edges were sought on its k-mesh, at points where the ground state's bands lie at or near their edges, and where its own levels pointed to a narrower gap. So a place that symmetry doesn't fix is usually taken from those bands, and is only rough.", "The change that spin–orbit coupling makes to the gap is from HSE06 made self-consistent with it.", "Coordinates of k are in the reciprocal axes of the conventional cell."], "values": {"band_gap_eV": 4.06, "gap_type": "indirect, but nearly direct", "valence_top_at": "near k = (0.13, 0, 0.5)", "conduction_bottom_at": "Z", "least_direct_gap_eV": 4.08, "least_direct_gap_at": "Z", "band_gap_with_spin_orbit_eV": 3.96, "gap_type_with_spin_orbit": "direct, or nearly so", "least_direct_gap_with_spin_orbit_eV": 3.96}, "structure": {"origin_choice": 2, "cell": {"a": 4.796, "c": 14.807}, "sites": [["K", "2c", 0.25, 0.25, 0.397], ["Ba", "2c", 0.25, 0.25, 0.9122], ["H", "2a", 0.75, 0.25, 0], ["I", "2c", 0.25, 0.25, 0.1688], ["I", "2c", 0.25, 0.25, 0.634]], "relaxed_in": "r²SCAN+rVV10", "starting_structure": "a calculated one from the Alexandria database"}, "ground_state": {"method": "r²SCAN+rVV10", "program": "dft", "energy_above_hull_meV_per_atom": 27, "band_gap_eV": 3.51, "band_gap_with_spin_orbit_eV": 3.43, "magnetic_order": "none"}, "notes_on_the_results": {"notes": ["At their nearest, the two edges' k-points lie 0.17 Å⁻¹ apart."], "on_the_method": {"known_error": "In our tests on ten ionic halides to which it gave 4 to 6 eV, HSE06 was 1.1 to 2.6 eV narrower than the measured band gap."}}, "run_times": {"this_property": ["HSE06 single point with band energies, 2 runs (10 atoms, 16 k-points): 10 s (bands at 2 k-points) and 13 s (bands at 3 k-points) on 16 vCPUs (Intel Xeon).", "HSE06+SOC single point with band energies (10 atoms, 16 k-points, bands at 2 k-points): 2.2 min on 16 vCPUs (Intel Xeon).", "Together these used 41 vCPU-minutes."]}}